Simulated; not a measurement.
{"material": "amorphous Si₂N₂O", "defect": "H in place of O", "method": "These results are calculated by density functional theory, in the hybrid HSE06 unless a key names another functional. The film is modelled by 6 periodic cells, with no surface, which were chosen from 32 for a low energy, a wide gap and few dangling bonds. First the learned potential PET-MAD-S 1.6 quenched 1 from the melt at about 60 K/ps, with springs to keep hot anions from pairing; learned NEP potentials quenched 5 from the melt at about 4 K/ps and a chosen density, with springs against gas molecules, and the learned PET-MAD-S 1.6 annealed those. r²SCAN then aged each by keeping whichever of over 100 local disturbances lowered it, and r²SCAN+rVV10 relaxed it to zero stress. Plain r²SCAN then relaxed its atoms once more. Each site is a random O atom of a cell. The film only relaxes about the defect, and isn't melted or annealed with it, so an impurity that was there during growth may be bonded otherwise. Our plane-wave PAW DFT code relaxed each charge at fixed volume and spin, first in r²SCAN (500 eV) from distorted starts and from the neighbouring charges' structures, and then in HSE06 (450 eV) from the best of those, at the k-point (¼, ¼, ¼), with Γ too for the band edges. Spin–orbit coupling and zero-point motion are left out. Charged cells have Kumagai and Oba's correction, and vertical levels that of Gake et al., both in our own code, with the film's dielectric constants from perturbation theory in r²SCAN, at Γ in one to three of its cells.", "known_error": "In our tests, mostly on vacancies, H and main-group guests in oxides and nitrides, a site's thermodynamic level in HSE06 moved by 0.05 eV in VASP at the same structures (root mean square), by 0.2 in a cell four times as large, and by 0.2 with 60% more starts, which moved a mean of six sites by 0.1. Most hardly moved, and a few by 1 eV or more. Those starts moved HSE06's vertical levels by 0.4 eV, and formation energies in both HSE06 and r²SCAN by 0.2, apart from two sites in Si₃N₄. Where we compared them, HSE06's gaps of such cells lay from about 1.5 eV under measured ones (SiO₂ and AlN) to about 1 over (Nb₂O₅), so whether a level near an edge is in a real film's gap isn't settled.", "check_against_measurements": "We found no measured level of an identified defect in an amorphous nitride. In HSE06, eleven vertical levels in amorphous oxides were 0.9 eV from measured absorption, photoemission and detrapping energies (root mean square), which misses our bar of 0.6, though an absorption also has the attraction that these leave out. The error in a change was 1.2 eV, against 2.1 for predicting none. HSE06's thermodynamic levels in two silicate glasses failed against redox potentials in melts: under 80% of pairs were in order, and changes were worse than predicting none. A melt compensates each charge and these cells don't, and the errors follow the defect's charge, by about 1 eV for each unit.", "definitions": "A level is the Fermi level at which two relaxed charges are equal in energy, whatever barrier lies between them. A vertical level keeps the atoms of its first charge, and has no attraction between electron and hole. Each method's edges are its own highest filled and lowest empty levels of the same cell with nothing added. They can be tail states, and they and the film's own traps can lie on the miscoordinated atoms that a fast quench leaves. U is the level at which a charge gains an electron less that at which it loses one. It is given only at sites where every carrier is on or beside the defect, so its mean needn't be the difference of the mean levels. A carrier counts as spread if under about half of it lies in a sphere of 15 atoms' volume. So small a cell can't hold a shallow, hydrogen-like state. A state with no unpaired electron is spin-restricted. Each method has its own state of each charge, which is the lowest that it found, except that one with a spread carrier has to be 0.7 eV lower to count, and one with a carrier trapped elsewhere 0.5 eV. Charges that weren't tried can be lower, as the film itself can trap further carriers. A bond is any contact within 0.45 Å of the covalent radii's sum that no third atom bridges at over 80°. Formation energies have the Fermi level at the method's own valence edge, and exchange atoms with H₂ molecules and O₂ molecules. They leave out what the glass itself gained, where undoing the defect shows a gain.", "charges_tried": ["+1", "0", "−1"], "sites": 6, "levels": [{"charges": "+1/0", "above_valence_edge_in_hse06_ev": {"mean": 2.64, "standard_deviation": 0.36, "sites": 6}, "below_conduction_edge_in_hse06_ev": {"mean": 2.05, "standard_deviation": 0.25, "sites": 6}, "above_valence_edge_by_site_in_hse06_ev": [3.11, 2.8, 2.28, 2.91, 2.2, 2.52], "above_valence_edge_where_all_carriers_are_on_or_beside_the_defect_in_hse06_ev": {"mean": 2.76, "standard_deviation": 0.39, "sites": 4}, "above_valence_edge_in_r2scan_ev": {"mean": 1.91, "standard_deviation": 0.37, "sites": 6}, "notes_on_hse06": ["At 3 of the 6 sites the spin changes on the atoms beside the H, and hardly on the H itself.", "At 2 of the 6 sites a carrier lies mainly on the film's atoms beyond the defect's first neighbours at charge 0, in a trap that the film has anyway or that the defect made."]}, {"charges": "0/−1", "above_valence_edge_in_hse06_ev": {"mean": 2.26, "standard_deviation": 0.52, "sites": 6}, "below_conduction_edge_in_hse06_ev": {"mean": 2.43, "standard_deviation": 0.66, "sites": 6}, "above_valence_edge_by_site_in_hse06_ev": [2.11, 2.78, 2.63, 2.59, 2.08, 1.37], "above_valence_edge_where_all_carriers_are_on_or_beside_the_defect_in_hse06_ev": {"mean": 2.39, "standard_deviation": 0.35, "sites": 4}, "above_valence_edge_in_r2scan_ev": {"mean": 1.68, "standard_deviation": 0.49, "sites": 6}, "notes_on_hse06": ["At 3 of the 6 sites the spin changes on the atoms beside the H, and hardly on the H itself.", "At 2 of the 6 sites a carrier lies mainly on the film's atoms beyond the defect's first neighbours at charge 0, in a trap that the film has anyway or that the defect made."]}, {"charges": "+1/−1", "above_valence_edge_in_hse06_ev": {"mean": 2.45, "standard_deviation": 0.34, "sites": 6}, "below_conduction_edge_in_hse06_ev": {"mean": 2.24, "standard_deviation": 0.4, "sites": 6}, "above_valence_edge_by_site_in_hse06_ev": [2.61, 2.79, 2.46, 2.75, 2.14, 1.94], "above_valence_edge_in_r2scan_ev": {"mean": 1.79, "standard_deviation": 0.33, "sites": 6}}], "vertical_levels": [{"from_charge": "+1", "to_charge": "0", "above_valence_edge_in_hse06_ev": {"mean": 4.06, "standard_deviation": 0.3, "sites": 2}, "below_conduction_edge_in_hse06_ev": {"mean": 0.86, "standard_deviation": 0.0, "sites": 2}, "above_valence_edge_by_site_in_hse06_ev": [4.27, null, null, null, 3.85, null], "notes_on_hse06": ["At 4 of the 6 sites there is no value, as a carrier lay away from the defect, the orbital nearest the gap wasn't the defect's, the changed state wasn't found on it, or a calculation failed. The mean leaves such sites out."]}, {"from_charge": "0", "to_charge": "+1", "above_valence_edge_in_hse06_ev": {"mean": 0.73, "standard_deviation": 0.54, "sites": 4}, "below_conduction_edge_in_hse06_ev": {"mean": 4.09, "standard_deviation": 0.44, "sites": 4}, "above_valence_edge_by_site_in_hse06_ev": [1.17, 0.53, null, 1.17, 0.05, null], "notes_on_hse06": ["At 2 of the 6 sites there is no value, as a carrier lay away from the defect, the orbital nearest the gap wasn't the defect's, the changed state wasn't found on it, or a calculation failed. The mean leaves such sites out."]}, {"from_charge": "0", "to_charge": "−1", "above_valence_edge_in_hse06_ev": {"mean": 4.45, "standard_deviation": 0.58, "sites": 4}, "below_conduction_edge_in_hse06_ev": {"mean": 0.36, "standard_deviation": 0.54, "sites": 4}, "above_valence_edge_by_site_in_hse06_ev": [4.65, 4.41, null, 5.05, 3.68, null], "notes_on_hse06": ["At 2 of the 6 sites there is no value, as a carrier lay away from the defect, the orbital nearest the gap wasn't the defect's, the changed state wasn't found on it, or a calculation failed. The mean leaves such sites out.", "At 1 of the 6 sites it lies within the conduction band."]}, {"from_charge": "−1", "to_charge": "0", "above_valence_edge_in_hse06_ev": {"mean": 0.67, "standard_deviation": 0.03, "sites": 3}, "below_conduction_edge_in_hse06_ev": {"mean": 4.03, "standard_deviation": 0.42, "sites": 3}, "above_valence_edge_by_site_in_hse06_ev": [0.69, null, 0.63, null, 0.68, null], "notes_on_hse06": ["At 3 of the 6 sites there is no value, as a carrier lay away from the defect, the orbital nearest the gap wasn't the defect's, the changed state wasn't found on it, or a calculation failed. The mean leaves such sites out."]}], "u_by_charge_in_hse06_ev": {"0": {"mean": -0.37, "standard_deviation": 0.44, "sites": 4}}, "states_in_hse06": [{"charge": "+1", "sites_where_it_is_the_lowest_of_the_charges_tried_somewhere_in_the_gap": 6, "sites_by_unpaired_electrons": {"0": 6}, "bonds_of_the_added_H": {"Si": {"mean_number": 1.3, "mean_length_angstrom": 1.57}}, "formation_energy_in_hse06_ev": {"mean": 3.38, "standard_deviation": 0.5, "sites": 6}, "formation_energy_in_r2scan_ev": {"mean": 4.16, "standard_deviation": 0.49, "sites": 6}}, {"charge": "0", "sites_by_where_its_carriers_lie": {"on or beside the defect": 4, "some trapped elsewhere in the film": 2}, "sites_where_it_is_the_lowest_of_the_charges_tried_somewhere_in_the_gap": 1, "sites_by_unpaired_electrons": {"1": 6}, "sites_by_element_with_most_spin": {"Si": 5, "N": 1}, "the_guests_spin_and_bonds_are_of": "the 4 of these sites with no carrier elsewhere", "spin_on_the_added_H_where_the_state_has_unpaired_electrons": {"mean": 0.13, "standard_deviation": 0.03, "sites": 4}, "bonds_of_the_added_H": {"Si": {"mean_number": 1.0, "mean_length_angstrom": 1.48}}, "formation_energy_in_hse06_ev": {"mean": 6.01, "standard_deviation": 0.51, "sites": 6}, "formation_energy_in_r2scan_ev": {"mean": 6.07, "standard_deviation": 0.51, "sites": 6}}, {"charge": "−1", "sites_by_where_its_carriers_lie": {"on or beside the defect": 6}, "sites_where_it_is_the_lowest_of_the_charges_tried_somewhere_in_the_gap": 6, "sites_by_unpaired_electrons": {"0": 6}, "bonds_of_the_added_H": {"Si": {"mean_number": 1.2, "mean_length_angstrom": 1.53}}, "formation_energy_in_hse06_ev": {"mean": 8.27, "standard_deviation": 0.85, "sites": 6}, "formation_energy_in_r2scan_ev": {"mean": 7.75, "standard_deviation": 0.84, "sites": 6}}], "film": {"cells": 6, "atoms_in_a_cell": {"N": 44, "O": 22, "Si": 44}, "atoms_of_all_its_cells_by_number_of_bonds_in_r2scan": {"N": {"2": 3, "3": 257, "4": 4}, "O": {"2": 128, "3": 4}, "Si": {"4": 259, "5": 5}}, "density_in_r2scan_rvv10_g_per_cm3": 2.84, "static_dielectric_constant_in_r2scan": 6.31, "electronic_dielectric_constant_in_r2scan": 3.33, "gap_in_hse06_ev": 4.68, "gap_in_r2scan_ev": 3.73, "cells_found_to_trap_one_hole_stably_with_nothing_added_in_hse06": "6 of 6", "level_of_that_hole_above_valence_edge_in_hse06_ev": {"mean": 0.44, "standard_deviation": 0.3, "sites": 6}, "cells_found_to_trap_one_electron_stably_with_nothing_added_in_hse06": "6 of 6", "level_of_that_electron_above_valence_edge_in_hse06_ev": {"mean": 3.75, "standard_deviation": 0.5, "sites": 6}}, "run_times": ["a batch of r²SCAN relaxations in our DFT code, 91 runs (110 atoms): 11 to 556 s each on 16 vCPUs (AMD EPYC).", "a batch of r²SCAN single points in our DFT code, 6 runs (110 atoms): 8 to 13 s each on 16 vCPUs (AMD EPYC).", "a batch of HSE06 relaxations in our DFT code, 32 runs (2 to 110 atoms): 13 to 643 s each on 16 vCPUs (AMD EPYC).", "a batch of HSE06 single points in our DFT code, 11 runs (110 atoms): 23 to 411 s each on 16 vCPUs (AMD EPYC)."]}